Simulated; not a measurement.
{"series": "Na on Si's site in different crystals", "what_changes": "the host, in order of its band gap", "about": "These values are gathered from the members' own records, and the series may have further members that aren't given here. A pair of members is compared in the methods that have both. The methods disagree on it if two put it in opposite orders, each by more than any stated margin, and it's otherwise too close to tell if one is within that margin. Signs are counted likewise. A percentage is null where the mean size is within the margin. Agreement between methods doesn't show that they're right.", "quantities": [{"quantity": "the donor level, at which it stops being positive, in eV below the conduction-band bottom", "methods_and_checks": ["Each member is one guest atom in a supercell at one k-point, corrected for the cell's size, and usually by a larger cell in r²SCAN, which in narrow gaps has four. With VASP its structures were searched for in PBEsol and relaxed in r²SCAN, with rVV10 where that is named. The hybrids HSE06 and DD-RSH-CAM, in our DFT code, start mainly from those and from each other's, and r²SCAN's levels are set against HSE06's band edges, so the three aren't independent. Spin–orbit coupling is left out. Where an element has several sites, members may be on different ones. A value that isn't settled is left out, and the members' own records have further doubts. On 104 measured levels r²SCAN was 14% of the gap off on average, which passed our mark. It missed on 3d metals on a site and in Ge. On 105 measured levels HSE06 was 13% of the gap off on average, which passed our mark. It missed on 3d metals on a site, on interstitials and in Ge. On 98 measured levels DD-RSH-CAM was 16% of the gap off on average, which passed our mark. It missed on 3d metals on a site, on interstitials, in Ge, on single acceptors, on interstitial hydrogen and on 3d metals. The tests of the method as it's run here weren't blind: the calculation, and our rules for which values count, were refined after results on those cases had been seen, though nothing was fitted to them. In earlier blind tests against measurement, all three passed our mark on hydrogen and missed it on single donors, and r²SCAN passed it on 3d metals and missed it on single acceptors. A level in the gap is never negative, so the tally of signs says nothing here."], "members": [{"member": "GeSi3 (P-4m2)", "r²SCAN": 0.65, "HSE06": 0.69, "DD-RSH-CAM": 0.66}, {"member": "GeSi (F-43m)", "note": "None is counted, though there may be one, in r²SCAN.", "HSE06": 0.74, "DD-RSH-CAM": 0.68}, {"member": "Si (Fd-3m)", "r²SCAN": 0.65, "HSE06": 0.71, "DD-RSH-CAM": 0.67}, {"member": "SiC (F-43m)", "note": "It was also given starting structures that our other runs suggested, which other members may have lacked.", "r²SCAN": 1.44, "HSE06": 1.59, "DD-RSH-CAM": 1.65}, {"member": "SiC (P6_3mc)", "note": "It isn't settled in r²SCAN.", "HSE06": 2.65, "DD-RSH-CAM": 2.7}, {"member": "Si2CN4 (Aea2)", "note": "It is (+3/0) in each method. In DD-RSH-CAM a state came from a start with a further trapped hole, which r²SCAN wasn't given.", "r²SCAN": 4.71, "HSE06": 4.61, "DD-RSH-CAM": 5.49}, {"member": "ZrSiO4 (I4_1/amd)", "note": "In DD-RSH-CAM a state came from a start with a further trapped hole, which r²SCAN wasn't given.", "r²SCAN": 4.79, "HSE06": 4.81, "DD-RSH-CAM": 5.33}, {"member": "Si2ON2 (Cmc2_1)", "note": "It isn't settled in r²SCAN and HSE06.", "DD-RSH-CAM": 5.27}, {"member": "HfSiO4 (I4_1/amd)", "r²SCAN": 5.51, "HSE06": 5.46, "DD-RSH-CAM": 6.11}, {"member": "SiO2 (P3_221)", "r²SCAN": 5.15, "HSE06": 4.91, "DD-RSH-CAM": 6.23}], "agreement": {"margin": 0.05, "all methods": {"on_each_member's_sign": {"agree": 9, "disagree": 0}, "on_each_pair's_order": {"agree": 31, "disagree": 2, "too_close_to_tell": 3}}, "HSE06 against DD-RSH-CAM": {"on_each_member's_sign": {"agree": 9, "disagree": 0}, "on_each_pair's_order": {"agree": 31, "disagree": 2, "too_close_to_tell": 3}, "mean_difference": -0.372, "mean_absolute_difference_as_percent_of_the_mean_size": 12.2, "mean_absolute_difference_in_changes_between_members_as_percent_of_their_mean_size": 19.5}, "r²SCAN against DD-RSH-CAM": {"on_each_member's_sign": {"agree": 7, "disagree": 0}, "on_each_pair's_order": {"agree": 18, "disagree": 2, "too_close_to_tell": 1}, "mean_difference": -0.463, "mean_absolute_difference_as_percent_of_the_mean_size": 12.4, "mean_absolute_difference_in_changes_between_members_as_percent_of_their_mean_size": 16.3}}}, {"quantity": "the acceptor level, at which it turns negative, in eV above the valence-band top", "methods_and_checks": ["Each member is one guest atom in a supercell at one k-point, corrected for the cell's size, and usually by a larger cell in r²SCAN, which in narrow gaps has four. With VASP its structures were searched for in PBEsol and relaxed in r²SCAN, with rVV10 where that is named. The hybrids HSE06 and DD-RSH-CAM, in our DFT code, start mainly from those and from each other's, and r²SCAN's levels are set against HSE06's band edges, so the three aren't independent. Spin–orbit coupling is left out. Where an element has several sites, members may be on different ones. A value that isn't settled is left out, and the members' own records have further doubts. On 104 measured levels r²SCAN was 14% of the gap off on average, which passed our mark. It missed on 3d metals on a site and in Ge. On 105 measured levels HSE06 was 13% of the gap off on average, which passed our mark. It missed on 3d metals on a site, on interstitials and in Ge. On 98 measured levels DD-RSH-CAM was 16% of the gap off on average, which passed our mark. It missed on 3d metals on a site, on interstitials, in Ge, on single acceptors, on interstitial hydrogen and on 3d metals. The tests of the method as it's run here weren't blind: the calculation, and our rules for which values count, were refined after results on those cases had been seen, though nothing was fitted to them. In earlier blind tests against measurement, all three passed our mark on hydrogen and missed it on single donors, and r²SCAN passed it on 3d metals and missed it on single acceptors. A level in the gap is never negative, so the tally of signs says nothing here."], "members": [{"member": "GeSi3 (P-4m2)", "note": "It is (0/−2) in r²SCAN.", "r²SCAN": 0.92, "HSE06": 0.81, "DD-RSH-CAM": 0.72}, {"member": "GeSi (F-43m)", "note": "It is (0/−2) in each method.", "r²SCAN": 0.79, "HSE06": 0.74, "DD-RSH-CAM": 0.7}, {"member": "Si (Fd-3m)", "r²SCAN": 0.94, "HSE06": 0.87, "DD-RSH-CAM": 0.83}, {"member": "SiC (F-43m)", "note": "It was also given starting structures that our other runs suggested, which other members may have lacked.", "r²SCAN": 1.81, "HSE06": 1.64, "DD-RSH-CAM": 1.84}, {"member": "SiC (P6_3mc)", "r²SCAN": 1.62, "HSE06": 1.45, "DD-RSH-CAM": 1.64}, {"member": "Si2CN4 (Aea2)", "note": "In DD-RSH-CAM a state came from a start with a further trapped hole, which r²SCAN wasn't given.", "r²SCAN": 1.84, "HSE06": 1.68, "DD-RSH-CAM": 2.59}, {"member": "Si3N4 (P6_3/m)", "r²SCAN": 1.28, "HSE06": 0.99, "DD-RSH-CAM": 1.71}, {"member": "Si3N4 (P31c)", "note": "In HSE06 and DD-RSH-CAM a state came from a start with a further trapped hole, which r²SCAN wasn't given.", "r²SCAN": 1.36, "HSE06": 1.16, "DD-RSH-CAM": 1.93}, {"member": "Si2ON2 (Cmc2_1)", "note": "It isn't settled in r²SCAN and HSE06.", "DD-RSH-CAM": 3.0}, {"member": "HfSiO4 (I4_1/amd)", "note": "It is (0/−2) in r²SCAN and DD-RSH-CAM. It is (0/−3) in HSE06.", "r²SCAN": 2.44, "HSE06": 2.64, "DD-RSH-CAM": 3.68}, {"member": "SiO2 (P3_221)", "r²SCAN": 3.04, "HSE06": 2.94, "DD-RSH-CAM": 5.33}], "agreement": {"margin": 0.05, "all methods": {"on_each_member's_sign": {"agree": 10, "disagree": 0}, "on_each_pair's_order": {"agree": 39, "disagree": 3, "too_close_to_tell": 3}}, "r²SCAN against DD-RSH-CAM": {"on_each_member's_sign": {"agree": 10, "disagree": 0}, "on_each_pair's_order": {"agree": 39, "disagree": 3, "too_close_to_tell": 3}, "mean_difference": -0.493, "mean_absolute_difference_as_percent_of_the_mean_size": 27.3, "mean_absolute_difference_in_changes_between_members_as_percent_of_their_mean_size": 52.8}, "HSE06 against DD-RSH-CAM": {"on_each_member's_sign": {"agree": 10, "disagree": 0}, "on_each_pair's_order": {"agree": 40, "disagree": 3, "too_close_to_tell": 2}, "mean_difference": -0.605, "mean_absolute_difference_as_percent_of_the_mean_size": 30.5, "mean_absolute_difference_in_changes_between_members_as_percent_of_their_mean_size": 51.1}}}, {"quantity": "formation energy from the elements at 0 K, with the Fermi level in mid-gap, in eV", "methods_and_checks": ["The guest comes from its element at 0 K, and any atom that it replaces returns to its own, so no compound limits their chemical potentials. The Fermi level is in the middle of HSE06's gap, and each method has its own lowest charge there. The elements have r²SCAN's structures and magnetic orders in each method, but for weak moments and moves worth under 0.05 eV, and any change that r²SCAN found in a larger supercell is added in each. Unless it's noted otherwise, the r²SCAN and rev-vdW-DF2 values are VASP's, shifted by our DFT code's difference from it on single points in r²SCAN. The HSE06 value comes from the same code and supercells as its levels, with no dispersion forces. The rev-vdW-DF2 value comes from single points in VASP on r²SCAN's structures and spins, at each charge within 0.5 eV of the lowest in r²SCAN. HSE06's and rev-vdW-DF2's formation energies haven't been checked against measurements."], "members": [{"member": "GeSi3 (P-4m2)", "r²SCAN": 3.48, "HSE06": 3.78, "rev-vdW-DF2": 3.19}, {"member": "GeSi (F-43m)", "r²SCAN": 3.13, "HSE06": 3.48, "rev-vdW-DF2": 2.71}, {"member": "Si (Fd-3m)", "r²SCAN": 3.94, "HSE06": 4.29, "rev-vdW-DF2": 3.65}, {"member": "SiC (F-43m)", "note": "It was also given starting structures that our other runs suggested, which other members may have lacked.", "r²SCAN": 6.98, "HSE06": 7.61, "rev-vdW-DF2": 7.24}, {"member": "SiC (P6_3mc)", "note": "The charge in mid-gap is 0 in r²SCAN, −1 in HSE06, −1 in rev-vdW-DF2.", "r²SCAN": 6.9, "HSE06": 7.42, "rev-vdW-DF2": 7.08}, {"member": "Si2CN4 (Aea2)", "note": "In DD-RSH-CAM a state came from a start with a further trapped hole, which r²SCAN wasn't given.", "r²SCAN": 5.92, "HSE06": 6.17, "rev-vdW-DF2": 5.43}, {"member": "Si3N4 (P6_3/m)", "r²SCAN": 6.2, "rev-vdW-DF2": 6.01}, {"member": "ZrSiO4 (I4_1/amd)", "note": "In DD-RSH-CAM a state came from a start with a further trapped hole, which r²SCAN wasn't given.", "r²SCAN": 8.78, "rev-vdW-DF2": 8.51}, {"member": "Si3N4 (P31c)", "note": "In HSE06 and DD-RSH-CAM a state came from a start with a further trapped hole, which r²SCAN wasn't given.", "r²SCAN": 5.97, "rev-vdW-DF2": 5.76}, {"member": "Si2ON2 (Cmc2_1)", "r²SCAN": 7.37}, {"member": "HfSiO4 (I4_1/amd)", "note": "The shift of VASP's values is 0.21 eV upwards.", "r²SCAN": 8.24, "HSE06": 8.5, "rev-vdW-DF2": 8.21}, {"member": "SiO2 (P3_221)", "note": "The charge in mid-gap is −2 in r²SCAN, −1 in HSE06.", "r²SCAN": 10.18, "HSE06": 10.61}], "agreement": {"margin": 0.1, "all methods": {"on_each_member's_sign": {"agree": 11, "disagree": 0}, "on_each_pair's_order": {"agree": 50, "disagree": 0, "too_close_to_tell": 2}}, "rev-vdW-DF2 against r²SCAN": {"on_each_member's_sign": {"agree": 10, "disagree": 0}, "on_each_pair's_order": {"agree": 43, "disagree": 0, "too_close_to_tell": 2}, "mean_difference": -0.175, "mean_absolute_difference_as_percent_of_the_mean_size": 4.4, "mean_absolute_difference_in_changes_between_members_as_percent_of_their_mean_size": 12.3}, "HSE06 against r²SCAN": {"on_each_member's_sign": {"agree": 8, "disagree": 0}, "on_each_pair's_order": {"agree": 27, "disagree": 0, "too_close_to_tell": 1}, "mean_difference": 0.386, "mean_absolute_difference_as_percent_of_the_mean_size": 6.3, "mean_absolute_difference_in_changes_between_members_as_percent_of_their_mean_size": 5.2}}}]}